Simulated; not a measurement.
{"formula": "RbSnBrCl2", "space_group": "P2_1/m", "property": "band gap", "method": {"name": "HSE06, without phonons or spin–orbit coupling, but for the values that name the coupling", "program": "dft", "known_error": "In our tests on 31 oxides and halides of Zn, Cd, Ga, In, Ge, Sn or Sb, HSE06's gap was nearly always narrower than the measured one, by 0.55 eV on average."}, "notes": ["HSE06's band edges were sought on its k-mesh, at points where the ground state's bands lie at or near their edges, and where its own levels pointed to a narrower gap. So a place that symmetry doesn't fix is usually taken from those bands, and is only rough.", "The change that spin–orbit coupling makes to the gap is from HSE06 made self-consistent with it.", "If this is a halide perovskite, its gap with the coupling is far too narrow: in our tests by 0.5 eV with germanium, and in static cubic cells by 1.1 to 2.1 with tin and 1.5 with lead.", "Coordinates of k are in the reciprocal axes of the conventional cell."], "values": {"band_gap_eV": 3.54, "gap_type": "indirect", "valence_top_at": "near k = (0.5, 0.37, −0.03)", "conduction_bottom_at": "near k = (0.5, 0.17, −0.5)", "least_direct_gap_eV": 3.61, "least_direct_gap_at": "near k = (0.5, 0.17, −0.5)", "band_gap_with_spin_orbit_eV": 3.48, "least_direct_gap_with_spin_orbit_eV": 3.54}, "structure": {"cell": {"a": 5.971, "b": 7.034, "c": 8.019, "beta": 104.9}, "sites": [["Rb", "2e", 0.1791, 0.25, 0.3106], ["Sn", "2e", 0.4022, 0.25, 0.8896], ["Br", "2e", 0.8509, 0.25, 0.8696], ["Cl", "4f", 0.3056, 0.5059, 0.6689]], "relaxed_in": "r²SCAN+rVV10", "starting_structure": "a calculated one, made by putting other elements into a structure from the Materials Project or the Crystallography Open Database and relaxing it with the learned potential PET-OMat"}, "ground_state": {"method": "r²SCAN+rVV10", "program": "dft", "energy_above_hull_meV_per_atom": 12, "band_gap_eV": 3.1, "band_gap_with_spin_orbit_eV": 3.05, "magnetic_order": "none"}, "run_times": {"this_property": ["HSE06 single point with band energies, 2 runs (10 atoms): 11 s (12 k-points, bands at 2 k-points) and 15 s (24 k-points, bands at 5 k-points) on 16 vCPUs (AMD EPYC).", "HSE06+SOC single point with band energies (10 atoms, 12 k-points, bands at 2 k-points): 43 s on 16 vCPUs (AMD EPYC).", "Together these used 18 vCPU-minutes."]}}